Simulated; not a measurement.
{"material": "amorphous SiO₂/largely crystalline HfO₂ with an oxide layer of 50% Gd and 50% Sm, at 3.6×10¹⁴ cations/cm²", "family": "thinner and thicker dipole layers between amorphous silica and largely crystalline hafnia", "design": {"dopant": "Sm", "codopant": "Gd", "share": 50, "cations": 4}, "added_cations_1e14_per_cm2": {"Gd": 1.81, "Sm": 1.81}, "method": "Learned potentials made this structure. NEP89 quenched the two films, and PET-MAD relaxed them, and then, with every mass set to 25 u, melted the middle of the stack at 5000 K, held it at 3200 K for 4.5 ps, cooled it to 1400 K in 9 ps and then to 100 K, and relaxed it. r²SCAN in VASP at 420 eV (PAW, Γ point, dipole correction) then relaxed it for up to 12 steps, towards 0.12 eV/Å. Atoms tagged 0 stayed where the potentials put them, and those tagged 2 moved as one body. A threshold shift is the vacuum step of a blank, which is the same stack with a layer of HfO₂, less this stack's. The learned potential is poor for open 4f shells, so it melted Y in place of Gd, and only the DFT relaxation tells the two apart. There Gd is trivalent, with its 4f electrons held in the core, so their levels are left out of the gap. The learned potential is poor for open 4f shells, so it melted Y in place of Sm, and only the DFT relaxation tells the two apart. There Sm is trivalent, with its 4f electrons held in the core, so their levels are left out of the gap. Our DFT code has no PAW file of Eu, Gd or Yb with 4f in the core, so VASP calculated these cells. The undoped ones are our DFT code's. The blank's layer has as many cations as this one. What HSE06 adds to the blank is taken from a blank with eight. No cell was tested for whether bonds still join the silica to the hafnia.", "check_against_measurements": "At this dose the method failed its check. With La, Al and Y, mean shifts from the blank were 0.165 V off, where predicting no shift gives 0.166, though the three came out in the measured order. From the stack with no layer, which wasn't the check's zero, they were 0.05 V off. The measured values were interpolated or scaled from other doses, and the other elements and quantities are unchecked at this one. Measured with Gd alone, in other stacks: about −0.35 V from a cap of unknown dose, though +0.11 V without the gate's silicon overlayer (Caraveo-Frescas et al., Applied Physics Letters, 2012). No measured shift was compared for Sm.", "limits": "There is no silicon channel, gate metal or fixed charge, and the layer was put at the interface by hand. The potentials have no explicit long-range electrostatics. PET-MAD's energies favour large dipoles more than r²SCAN's do, so it probably exaggerates differences between layers. The slab's free faces can set its gap. The melt's height is fixed by an assumed volume for each oxide, which the added thickness mostly repeats.", "note": "This is one small glass. Its step scatters from glass to glass by 0.6 to 1.2 V, depending on the layer, so only the mean of many is a prediction. A state's shares are of its weight inside VASP's PAW spheres, and another division would give other shares.", "caution": "Some of these results are doubtful; see the notes after them.", "zero_of_the_shifts": "The blank only adds HfO₂ to HfO₂, which should shift nothing, yet its vacuum step lies 0.21 ± 0.05 V from that of the stack with no layer, for an unknown cause. So the zero of these shifts is unsure by about that much, and those from the blank were mostly more negative than the measured ones.", "threshold_shift_of_all_cells_V": {"mean": -0.301, "standard_error": 0.076, "cells": 128, "mean_from_the_stack_with_no_layer": -0.088}, "r2SCAN": {"vacuum_step_hafnia_less_silica_eV": -1.306, "slab_gap_eV": 4.373, "highest_filled_state_shares": {"O": 0.91, "Si": 0.0, "Hf": 0.08, "Sm": 0.0, "Gd": 0.0}, "lowest_empty_state_shares": {"O": 0.14, "Si": 0.0, "Hf": 0.86, "Sm": 0.0, "Gd": 0.0}, "threshold_shift_V": 0.981, "largest_force_left_eV_per_angstrom": 0.094, "dopants": {"Gd": {"effective_coordination_number": 5.02, "oxygen_bond_angstrom": 2.273, "share_of_its_oxygens_on_Si": 0.78, "share_of_its_oxygens_on_Hf": 0.33}, "Sm": {"effective_coordination_number": 5.65, "oxygen_bond_angstrom": 2.358, "share_of_its_oxygens_on_Si": 0.7, "share_of_its_oxygens_on_Hf": 0.5}}, "Si_O_Si_bridges": 42, "oxygens_on_one_Si": 12, "O_O_bonds": 0}, "structure_from_the_learned_potentials": {"cell_angstrom": [10.5, 10.5, 28.0], "elements": "O Si O O O O Si O O O Si O O O Si O O Si O Si O Si O O O Si O Si Si O Si Si O O O O Si O O O O O Si O O O O O Si Si Si Si O O O O O O O O Si O O Si Si Si O O Si O Si O Hf O O O Hf Hf Hf O O O Hf Hf O O O Hf Hf O O Hf O O O O Hf O O Hf Hf Hf O O O O O O Hf O Hf O O O O O Hf O Hf Hf O Hf O Hf O O O O O O Hf O Hf O O O O O Hf Hf O O O O O Sm O Sm O O Gd O Gd O", "tags": "1010111101100101101110101000101111011100001000010010101001000001011011002222222111221221121211111221122211222111212121212121212122112212121112111111111111", "positions_angstrom": [[5.666, 1.632, 12.554], [9.276, 6.598, 8.817], [1.372, 10.122, 10.274], [2.996, 5.014, 5.1], [7.99, 1.712, 11.559], [6.262, 9.499, 15.505], [1.653, 6.703, 14.118], [9.148, 10.469, 10.184], [1.563, 6.036, 6.831], [8.722, 6.316, 10.317], [0.053, 0.261, 10.987], [9.256, 2.443, 7.385], [2.486, 1.594, 8.825], [10.191, 9.537, 15.121], [8.118, 1.306, 7.274], [6.34, 10.424, 10.684], [4.25, 4.37, 12.028], [5.619, 5.34, 8.371], [3.741, 0.707, 11.074], [2.785, 0.323, 9.834], [7.647, 3.208, 13.806], [3.418, 9.474, 7.354], [2.281, 3.047, 13.412], [8.483, 7.932, 8.299], [4.938, 9.556, 12.82], [4.455, 5.193, 5.803], [5.246, 6.572, 5.441], [1.819, 4.564, 6.168], [6.342, 0.645, 15.39], [4.248, 5.209, 7.461], [5.148, 0.256, 11.8], [0.542, 3.313, 10.263], [2.057, 10.311, 14.22], [9.607, 3.943, 10.693], [0.328, 7.123, 8.764], [5.645, 6.426, 12.631], [0.722, 9.548, 13.811], [1.843, 3.991, 10.943], [0.644, 3.569, 8.672], [4.739, 2.2, 7.517], [10.146, 8.079, 6.39], [4.772, 8.794, 6.778], [8.677, 5.068, 11.356], [6.522, 4.073, 7.852], [7.016, 1.912, 6.24], [3.622, 9.763, 8.957], [6.17, 6.789, 7.899], [3.906, 1.063, 17.161], [5.922, 2.996, 6.761], [5.887, 7.631, 6.526], [7.678, 0.734, 10.242], [8.675, 8.676, 6.873], [10.457, 10.258, 12.533], [8.685, 10.321, 6.922], [0.418, 1.842, 10.908], [0.257, 4.085, 6.065], [2.465, 3.141, 6.689], [9.223, 5.29, 12.859], [2.119, 8.528, 7.207], [7.323, 1.287, 8.688], [10.026, 3.853, 7.518], [3.101, 0.407, 6.621], [5.366, 3.873, 5.501], [5.511, 5.288, 11.505], [0.922, 7.451, 7.27], [7.218, 1.89, 13.008], [7.062, 4.662, 11.571], [9.201, 5.213, 7.918], [2.676, 4.179, 12.328], [5.266, 5.474, 9.927], [3.167, 1.871, 7.369], [7.318, 8.254, 6.036], [9.674, 2.46, 21.37], [8.319, 9.464, 22.831], [3.068, 5.96, 22.84], [8.319, 5.959, 22.832], [9.687, 5.959, 21.363], [7.017, 4.207, 22.47], [9.686, 9.461, 21.362], [6.912, 1.094, 16.862], [3.908, 5.924, 19.202], [1.655, 9.502, 18.987], [1.772, 7.709, 22.47], [7.024, 7.71, 22.462], [8.957, 7.946, 16.972], [8.26, 0.724, 20.88], [5.869, 2.462, 22.898], [0.144, 2.349, 17.496], [7.961, 7.829, 18.837], [3.01, 4.202, 20.889], [0.871, 2.786, 15.677], [1.764, 0.712, 22.478], [5.881, 6.217, 15.463], [1.416, 0.598, 17.073], [6.807, 6.185, 18.586], [4.24, 7.565, 17.21], [8.258, 8.916, 15.284], [0.616, 2.46, 22.9], [5.539, 4.207, 21.086], [5.414, 2.451, 17.478], [2.903, 4.077, 18.833], [4.434, 5.96, 21.368], [0.291, 4.207, 21.087], [5.879, 5.965, 22.89], [9.384, 4.173, 17.089], [9.368, 2.552, 19.183], [3.023, 7.712, 20.886], [5.538, 0.714, 21.086], [4.422, 2.461, 21.377], [1.645, 2.412, 18.853], [2.836, 0.662, 18.759], [4.121, 9.506, 19.276], [5.88, 9.458, 22.892], [7.497, 0.663, 14.172], [5.549, 7.712, 21.074], [9.429, 0.674, 17.35], [7.017, 0.713, 22.469], [6.952, 9.474, 18.697], [4.434, 9.462, 21.37], [7.95, 0.701, 18.744], [3.06, 2.463, 22.858], [0.244, 9.491, 17.553], [8.261, 4.201, 20.881], [8.01, 4.184, 18.642], [0.627, 5.963, 22.894], [9.493, 9.385, 19.215], [3.068, 9.463, 22.842], [4.212, 2.453, 19.258], [0.29, 0.714, 21.087], [3.009, 0.724, 20.891], [5.257, 5.831, 17.277], [1.205, 7.616, 17.499], [1.766, 4.207, 22.476], [8.311, 2.462, 22.849], [1.827, 5.467, 12.998], [0.301, 7.711, 21.077], [6.845, 2.414, 18.997], [8.274, 7.712, 20.876], [3.035, 7.893, 18.711], [10.492, 6.001, 17.256], [5.163, 1.722, 15.21], [0.626, 9.457, 22.893], [9.392, 6.03, 19.068], [1.35, 4.888, 17.978], [7.905, 7.524, 14.146], [0.252, 3.993, 14.042], [0.903, 7.965, 13.435], [2.772, 1.517, 15.219], [0.597, 5.916, 15.179], [4.061, 4.093, 17.166], [7.226, 5.384, 13.989], [6.612, 4.111, 17.154], [4.972, 7.95, 14.258], [3.073, 7.101, 14.651]]}, "structure_after_r2SCAN": {"cell_angstrom": [10.5, 10.5, 28.0], "elements": "O Si O O O O Si O O O Si O O O Si O O Si O Si O Si O O O Si O Si Si O Si Si O O O O Si O O O O O Si O O O O O Si Si Si Si O O O O O O O O Si O O Si Si Si O O Si O Si O Hf O O O Hf Hf Hf O O O Hf Hf O O O Hf Hf O O Hf O O O O Hf O O Hf Hf Hf O O O O O O Hf O Hf O O O O O Hf O Hf Hf O Hf O Hf O O O O O O Hf O Hf O O O O O Hf Hf O O O O O Sm O Sm O O Gd O Gd O", "tags": "1010111101100101101110101000101111011100001000010010101001000001011011002222222111221221121211111221122211222111212121212121212122112212121112111111111111", "positions_angstrom": [[5.844, 1.824, 12.404], [9.276, 6.598, 8.817], [1.445, 10.148, 10.324], [2.996, 5.014, 5.1], [8.153, 1.71, 11.443], [6.246, 9.64, 15.41], [1.518, 6.661, 13.93], [9.208, 10.429, 10.074], [1.563, 6.036, 6.831], [8.649, 6.315, 10.265], [0.074, 0.277, 10.926], [9.256, 2.443, 7.385], [2.486, 1.594, 8.825], [10.21, 9.599, 15.006], [8.118, 1.306, 7.274], [6.412, 10.431, 10.7], [4.243, 4.41, 12.03], [5.619, 5.34, 8.371], [3.838, 0.815, 11.018], [2.838, 0.353, 9.841], [8.062, 3.231, 13.637], [3.418, 9.474, 7.354], [2.21, 3.022, 13.21], [8.483, 7.932, 8.299], [4.98, 9.816, 12.892], [4.455, 5.193, 5.803], [5.246, 6.572, 5.441], [1.819, 4.564, 6.168], [6.318, 0.77, 15.23], [4.248, 5.209, 7.461], [5.236, 0.408, 11.776], [0.587, 3.348, 10.258], [2.109, 10.194, 14.058], [9.77, 4.069, 10.925], [0.328, 7.123, 8.764], [5.617, 6.478, 12.614], [0.713, 9.524, 13.685], [1.974, 3.973, 10.768], [0.644, 3.569, 8.672], [4.739, 2.2, 7.517], [10.146, 8.079, 6.39], [4.772, 8.794, 6.778], [8.651, 5.162, 11.383], [6.522, 4.073, 7.852], [7.016, 1.912, 6.24], [3.622, 9.763, 8.957], [6.17, 6.789, 7.899], [3.931, 1.178, 16.948], [5.922, 2.996, 6.761], [5.887, 7.631, 6.526], [7.746, 0.7, 10.192], [8.675, 8.676, 6.873], [10.414, 10.311, 12.474], [8.685, 10.321, 6.922], [0.388, 1.866, 10.837], [0.257, 4.085, 6.065], [2.465, 3.141, 6.689], [9.123, 5.59, 12.843], [2.119, 8.528, 7.207], [7.323, 1.287, 8.688], [10.026, 3.853, 7.518], [3.101, 0.407, 6.621], [5.366, 3.873, 5.501], [5.502, 5.316, 11.508], [0.922, 7.451, 7.27], [7.406, 1.965, 12.881], [7.056, 4.669, 11.581], [9.201, 5.213, 7.918], [2.654, 4.203, 12.219], [5.276, 5.475, 9.924], [3.167, 1.871, 7.369], [7.318, 8.254, 6.036], [9.579, 2.644, 21.088], [8.224, 9.648, 22.548], [2.973, 6.144, 22.558], [8.224, 6.143, 22.55], [9.592, 6.143, 21.081], [6.922, 4.391, 22.187], [9.591, 9.645, 21.079], [6.881, 1.286, 16.674], [3.833, 6.107, 18.931], [1.581, 9.662, 18.734], [1.677, 7.893, 22.188], [6.929, 7.894, 22.179], [8.883, 8.083, 16.747], [8.165, 0.908, 20.598], [5.774, 2.646, 22.616], [0.078, 2.488, 17.27], [7.881, 8.005, 18.578], [2.915, 4.386, 20.607], [0.807, 2.885, 15.486], [1.669, 0.896, 22.195], [5.892, 6.522, 15.403], [1.37, 0.738, 16.856], [6.726, 6.344, 18.399], [4.124, 7.743, 16.928], [8.214, 9.074, 15.067], [0.521, 2.644, 22.617], [5.444, 4.392, 20.803], [5.366, 2.642, 17.246], [2.818, 4.241, 18.567], [4.339, 6.144, 21.085], [0.196, 4.391, 20.805], [5.784, 6.149, 22.608], [9.304, 4.339, 16.844], [9.299, 2.727, 18.926], [2.928, 7.896, 20.604], [5.443, 0.898, 20.803], [4.327, 2.645, 21.094], [1.604, 2.577, 18.573], [2.783, 0.812, 18.498], [4.031, 9.662, 19.007], [5.785, 9.642, 22.609], [7.545, 0.734, 14.056], [5.454, 7.896, 20.791], [9.376, 0.827, 17.102], [6.922, 0.897, 22.187], [6.892, 9.657, 18.458], [4.339, 9.646, 21.087], [7.889, 0.875, 18.489], [2.965, 2.647, 22.576], [0.177, 9.637, 17.306], [8.166, 4.385, 20.599], [7.945, 4.369, 18.385], [0.532, 6.148, 22.612], [9.411, 9.554, 18.956], [2.973, 9.647, 22.559], [4.144, 2.636, 18.995], [0.195, 0.898, 20.804], [2.914, 0.908, 20.609], [5.172, 6.011, 17.13], [1.123, 7.769, 17.248], [1.671, 4.391, 22.194], [8.216, 2.646, 22.567], [1.716, 5.456, 12.797], [0.206, 7.895, 20.795], [6.788, 2.62, 18.743], [8.179, 7.896, 20.594], [2.93, 8.066, 18.446], [10.414, 6.157, 17.005], [5.198, 1.9, 14.99], [0.531, 9.641, 22.611], [9.302, 6.194, 18.815], [1.268, 5.078, 17.774], [7.868, 7.667, 13.982], [-0.018, 3.897, 13.755], [0.812, 7.959, 13.25], [2.734, 1.57, 14.982], [0.445, 5.935, 14.982], [4.008, 4.269, 16.936], [7.195, 5.521, 14.016], [6.553, 4.312, 16.87], [4.775, 8.1, 14.269], [2.939, 7.02, 14.493]]}, "notes_on_the_results": {"known_limit": "Where our DFT code holds a lanthanide's 4f shell in the core, it uses pslibrary's PAW files with an added f projector. That projector was set by agreement with VASP, so a repeat in VASP isn't wholly independent. "}, "run_times": ["melt and quench of 2 cells with the learned potential PET-MAD, 64 runs (154 atoms): 2,703 to 4,880 s each on 4 vCPUs (AMD EPYC).", "r²SCAN relaxation in VASP, 128 runs (154 atoms): 825 to 3,685 s each on 16 vCPUs (AMD EPYC, Intel Xeon).", "HSE06 single point in VASP, 4 runs (154 atoms): 1,452 to 1,565 s each on 16 vCPUs (AMD EPYC)."]}